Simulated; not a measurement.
{"what": "Modifying a surface, as before an etch: added O, on bare TiN(100)", "coverage": "12 O atoms in the cell, which is 16.8 per nm², or 3/2 for each (1×1) cell of the unreconstructed face", "series": "The coverage changes, through 1, 2, 4, 6, 8, 12 and 16 in the cell.", "method": "Plane-wave PAW DFT in our DFT code, with a smooth cutoff centred on 570 eV, a shifted 4×4 mesh, a dipole correction, and Gaussian smearing of 0.2 eV, extrapolated to zero. Slabs and gases were relaxed in r²SCAN+rVV10. RPBE and rev-vdW-DF2 are single points on the r²SCAN+rVV10 structures and lattice, and of those only rev-vdW-DF2 has dispersion. The cell keeps the untreated lattice, so a modified layer can be strained. Energies have no zero-point, thermal or spin–orbit terms, and none is a barrier. Each slab's energy had a search for lower electronic states, spin-polarised ones included. Each gas is the lowest of a few shapes, in each functional's own lowest spin, which needn't be the measured ground state.", "starting_surface": "Ti₃₂N₃₂, over 71.4 Å². The slab was cut from the bulk crystal, with 4 atomic layers. The lowest 2 are held at the bulk's places.", "search": "Basin hopping with short anneals, on the learned potentials PET-MAD-XS and PET-MAD-S (1.6), which have no spin, tried 16,391 structures, with the added atoms on the surface, in its bonds and beneath it. From the lowest, 400 more were tried on another learned potential. In at least one round the lowest there didn't count, as part of its layer had come off or stood too high. The lowest structures on like materials and with other added elements were also tried here, first on a learned potential. The surface's own atoms could move, but none was added or lost. A structure didn't count if a molecule had come off, if two like added atoms had bonded, if one lay among the held atoms, or if it stood over 6 Å above the starting top. DFT calculated 14 of them and relaxed 1, with PET-MAD-S choosing the optimiser's steps. DFT ranked them without spin, apart from the few that had a search for lower states, and then tried 13 of the others again with spin. The lowest in this cell needn't be the real surface's form, nor one that it can reach.", "known_errors": "This surface's values haven't been checked against measurements. On elemental metals, r²SCAN+rVV10 overbound 14 measured adatoms by a mean 12% of their bonds (0.41 eV), and RPBE erred by 5%. Against nine measured enthalpies of reactions among main-group gases, the bare electronic energies were off by a mean 2% (0.16 eV) in r²SCAN+rVV10, 8% in RPBE, 5% in rev-vdW-DF2 and 2% in HSE06. Against four of tungsten's fluorides, which also lack spin–orbit coupling, r²SCAN+rVV10 overbound by a mean 7% (0.9 eV). Removal energies haven't been checked against measurements, and aren't etch rates. They can jump by several eV between coverages, with how well the hole heals. Of about 1,600 whose remaining atoms another calculation also reached, a fifth were over 10% lower with the rest in its lowest known form. RPBE's removal energies can be far below the others'. In one test each on Si, TiN and HfO₂, relaxing the slabs in RPBE at its own volume raised them by 1, 5 and 19% (up to 0.65 eV), which closed under a fifth of that difference. A second search, twice as hard and from another seed, ended over 0.05 eV a cell above or below the first in 3 of 78 plain overlayers, and in 33 of 76 rebuilt layers. Those 33 differed by a median 3% of the mean reaction energy (0.04 eV), and four by over 10%. On the same structures and one k-point, VASP differed from our DFT code by a mean 0.7% in both 173 reaction energies (0.01 eV) and 100 removal energies (0.03 eV). Lower structures can still have been missed. A rebuilt layer's shift of levels depends on the structure that its search ended in, which all the methods share. In 76 such layers a second search moved it by a mean 22% (0.24 eV) in r²SCAN+rVV10, and by up to 2 eV, with a change of sign. It moved 78 plain overlayers' shifts by a mean 4%, and seven of those by 0.05 to 0.5 eV. We relaxed six structures on this face again in r²SCAN+rVV10, on a slab with two more free layers. That raised their mean reaction energies by 1 to 5% (0.05 to 0.13 eV), and moved their changes of the work function by at most 4%.", "doubts": ["Some of these results are doubtful; see the notes after them."], "lowest_structure_in_r²SCAN+rVV10": "Back bonds broken in the cell: 32. Added atoms that lie beneath a neighbour: 4. Atoms other than H, N, O, S and halogens that lie over 1.2 Å from the starting places that they best match: 6 Ti (up to 2.9 Å; 2 lifted by over 1.5 Å, and at most 2.0). New bonds among the surface's own atoms: 2 N–N. Formed, and still on the surface: 2 N₂.", "reaction_energies_eV (negative is downhill)": [{"reaction": "1/2 O₂(g) → O(surface)", "mean_from_the_starting_surface": {"r²SCAN+rVV10": -3.28, "RPBE": -2.88, "rev-vdW-DF2": -3.1}, "methods_on_its_sign": "they agree", "mean_from_8_to_12_in_the_cell": {"r²SCAN+rVV10": -3.06, "RPBE": -2.96, "rev-vdW-DF2": -3.13}}, {"reaction": "O(g) → O(surface)", "mean_from_the_starting_surface": {"r²SCAN+rVV10": -6.12, "RPBE": -5.78, "rev-vdW-DF2": -6.18}, "methods_on_its_sign": "they agree"}, {"reaction": "H₂O(g) → O(surface) + H₂(g)", "mean_from_the_starting_surface": {"r²SCAN+rVV10": -0.8, "RPBE": -0.52, "rev-vdW-DF2": -0.67}, "methods_on_its_sign": "they agree"}], "taking_off_an_atom": {"about": "The energy to take one atom of the surface into the gas, alone or with ligands from within 5 Å. PET-MAD-S ranked up to 12 unlike atoms that have enough within that reach, mostly with only their own and the nearest others, and DFT relaxed what the easiest of those left behind. That had no further search, so each value is an upper bound on its reaction's energy in this cell. A lone atom was taken from a modified site. Bonds and moves are net changes, since a like atom can drop into the hole. Only these products were tried.", "from_this_surface": [{"leaves_as": "TiO₂(g)", "its_unpaired_electrons_in_r²SCAN+rVV10": 0, "energy_eV": {"r²SCAN+rVV10": 6.57, "RPBE": 4.72, "rev-vdW-DF2": 5.92}, "methods_on_the_sign": "they agree", "bonds_cut": {"Ti–O": 4}, "net_bonds_gained_by_the_rest": {"Ti–N": 3, "Ti–O": -1}, "its_ligands": "It had 2 of its 2 ligands already.", "atoms_tried": 3, "largest_move_of_the_rest_Å": 3.95}, {"leaves_as": "NO(g)", "its_unpaired_electrons_in_r²SCAN+rVV10": 1, "energy_eV": {"r²SCAN+rVV10": 5.57, "RPBE": 5.05, "rev-vdW-DF2": 5.47}, "methods_on_the_sign": "they agree", "bonds_cut": {"N–N": 1, "Ti–O": 2}, "net_bonds_gained_by_the_rest": {"Ti–N": 1}, "its_ligands": "It had none of its 1 ligand, and took 1 from other atoms.", "atoms_tried": 4, "largest_move_of_the_rest_Å": 2.79}, {"leaves_as": "Ti(g)", "its_unpaired_electrons_in_r²SCAN+rVV10": 4, "energy_eV": {"r²SCAN+rVV10": 12.59, "RPBE": 11.18, "rev-vdW-DF2": 12.88}, "methods_on_the_sign": "they agree", "bonds_cut": {"Ti–O": 4}, "net_bonds_gained_by_the_rest": {"Ti–N": -1, "Ti–O": -1}, "atoms_tried": 2, "largest_move_of_the_rest_Å": 2.97}], "from_the_starting_surface": [{"leaves_as": "Ti(g)", "its_unpaired_electrons_in_r²SCAN+rVV10": 4, "energy_eV": {"r²SCAN+rVV10": 8.52, "RPBE": 8.07, "rev-vdW-DF2": 9.17}, "methods_on_the_sign": "they agree", "bonds_cut": {"Ti–N": 5}, "atoms_tried": 1, "largest_move_of_the_rest_Å": 0.13}]}, "the_modified_layer": {"about": "All in r²SCAN+rVV10, as means over each group. For the surface's own atoms, two numbers are the values before and after the modification. Bonds are judged by distance. A back bond joins two of the starting surface's atoms, other than H and terminal groups, and counts as broken once it's 25% longer, its N is within 1.2 Å of another, or another atom has gone into it. ICOHP (more negative for a stronger covalent bond, and not a bond energy) and the bond order ICOBI come from our DFT code's own, still provisional projection, and compare only between bonds of the same elements. Bader's charges are left out where their basins are in doubt. Löwdin's depend on the projection, and show only trends.", "added_atoms": [{"atoms": "6 O, bonded to 2 Ti", "height_over_those_Å": 0.72, "Bader_charge_e": -1.13, "Löwdin_charge_e": -0.67, "O–Ti": {"length_Å": 1.844, "range_Å": [1.76, 1.95], "ICOHP_eV": -5.87, "ICOBI": 0.93}}, {"atoms": "4 O, bonded to 3 Ti, with at least one of those over 0.6 Å above it", "height_over_those_Å": 0.07, "Bader_charge_e": -1.24, "Löwdin_charge_e": -0.73, "O–Ti": {"length_Å": 1.962, "range_Å": [1.84, 2.1], "ICOHP_eV": -4.26, "ICOBI": 0.6}}, {"atoms": "2 O, bonded to 3 Ti", "height_over_those_Å": 0.64, "Bader_charge_e": -1.2, "Löwdin_charge_e": -0.71, "O–Ti": {"length_Å": 2.035, "range_Å": [1.87, 2.25], "ICOHP_eV": -3.86, "ICOBI": 0.6}}], "lowest_and_highest_added_atom_over_the_starting_top_Å": [-0.2, 2.11], "mean_distance_to_the_nearest_like_added_atom_Å": {"O": 2.79}, "the_surface's_atoms": [{"atoms": "4 Ti, bonded to 1 O of the added atoms", "rise_Å": 0.07, "Bader_charge_e": [1.78, 1.99], "change_of_Löwdin_charge_e": 0.2, "back_bonds_an_atom": {"before": 6.0, "kept": 5.0, "broken": 1.0}, "kept_back_bonds": {"to": "N", "length_Å": [2.111, 2.124], "ICOHP_eV": [-3.11, -3.23], "ICOBI": [0.426, 0.498]}}, {"atoms": "2 Ti, bonded to 2 O of the added atoms", "rise_Å": 0.16, "Bader_charge_e": [1.84, 2.06], "change_of_Löwdin_charge_e": 0.17, "back_bonds_an_atom": {"before": 5.0, "kept": 4.0, "broken": 1.0}, "kept_back_bonds": {"to": "N", "length_Å": [2.085, 2.085], "ICOHP_eV": [-3.55, -3.52], "ICOBI": [0.585, 0.536]}}, {"atoms": "2 Ti, bonded to 3 O of the added atoms", "rise_Å": 1.2, "Bader_charge_e": [1.84, 2.2], "change_of_Löwdin_charge_e": 0.39, "back_bonds_an_atom": {"before": 5.0, "kept": 1.0, "broken": 4.0}, "kept_back_bonds": {"to": "N", "length_Å": [2.118, 1.86], "ICOHP_eV": [-3.39, -5.93], "ICOBI": [0.549, 1.024]}}, {"atoms": "2 Ti, bonded to 4 O of the added atoms", "rise_Å": 1.17, "Bader_charge_e": [1.84, 2.25], "change_of_Löwdin_charge_e": 0.43, "back_bonds_an_atom": {"before": 5.0, "kept": 0.0, "broken": 5.0}}, {"atoms": "2 lifted Ti, bonded to 4 O of the added atoms", "rise_Å": 2.01, "Bader_charge_e": [1.84, 2.18], "change_of_Löwdin_charge_e": 0.3, "back_bonds_an_atom": {"before": 5.0, "kept": 1.0, "broken": 4.0}, "kept_back_bonds": {"to": "N", "length_Å": [2.116, 1.908], "ICOHP_eV": [-3.4, -5.36], "ICOBI": [0.552, 0.964]}}], "broken_back_bonds_in_the_cell": 32}, "levels_eV": {"work_function_before_and_after": {"r²SCAN+rVV10": [2.8, 4.55], "RPBE": [2.63, 4.36], "rev-vdW-DF2": [3.19, 4.75]}, "its_change": {"r²SCAN+rVV10": 1.75, "RPBE": 1.73, "rev-vdW-DF2": 1.56}}, "other_structures": {"others_that_r²SCAN+rVV10_relaxed_to_within_0.01_to_0.2_eV_a_cell": 0}, "structure": {"about": "Relaxed in r²SCAN+rVV10, in Cartesian Å, and without its 32 deepest atoms.", "cell": [[8.449, 0.0, 0.0], [0.0, 8.449, 0.0], [0.0, 0.0, 26.0]], "added": ["O 8.34 3.95 10.49", "O 4.12 3.96 10.49", "O 0.17 0.14 10.47", "O 4.40 0.14 10.46", "O 6.38 2.02 10.26", "O 2.17 2.02 10.26", "O 2.13 6.32 10.24", "O 6.36 6.32 10.24", "O 0.01 6.35 8.35", "O 4.24 6.35 8.35", "O 2.07 0.08 8.18", "O 6.30 0.08 8.18"], "others": ["N 0.03 1.99 13.74", "N 4.48 2.01 13.72", "N 8.43 2.01 12.65", "N 4.31 2.02 12.64", "Ti 8.37 2.07 10.24", "Ti 4.16 2.07 10.24", "Ti 3.22 5.09 9.42", "Ti 7.45 5.09 9.42", "Ti 1.09 7.54 9.39", "Ti 5.32 7.54 9.39", "Ti 2.11 2.17 8.39", "Ti 6.33 2.17 8.38", "N 8.44 2.07 8.33", "N 4.22 2.07 8.33", "N 2.16 4.12 8.24", "N 6.39 4.12 8.24", "Ti 8.45 2.11 6.38", "Ti 4.22 2.11 6.38", "Ti 2.11 4.30 6.37", "Ti 6.34 4.30 6.37", "Ti 0.00 6.34 6.31", "Ti 4.22 6.34 6.31", "Ti 2.11 8.38 6.25", "Ti 6.34 8.38 6.25", "N 2.11 2.12 6.24", "N 6.33 2.12 6.24", "N 6.34 6.34 6.20", "N 2.11 6.34 6.20", "N 4.22 8.44 6.16", "N 8.44 8.44 6.16", "N 0.01 4.24 6.15", "N 4.23 4.24 6.15"]}, "notes_on_the_results": {"doubts": ["In r²SCAN+rVV10 the work function of the slab's held back has moved by -0.28 eV (11%), so the slab is thin for this layer."]}, "run_times": ["r²SCAN+rVV10 relaxation of the starting surface in our DFT code, with other functionals' single points (64 atoms): 906 s on 16 vCPUs (AMD EPYC).", "r²SCAN+rVV10 relaxations of a gas in our DFT code, with other functionals' single points, 7 runs (1 to 3 atoms): 29 to 800 s each on 8 vCPUs (AMD EPYC).", "relaxations with the treatment undone, on the learned potential PET-MAD-S (1.6): 26 s on 32 vCPUs (Intel Xeon 6975P-C).", "r²SCAN+rVV10 relaxations of the surfaces that products leave behind, in our DFT code, with other functionals' single points, 3 runs (63 to 75 atoms): 399 to 2,032 s each on 32 vCPUs (AMD EPYC, Intel Xeon).", "basin hopping on the learned potentials PET-MAD-XS and PET-MAD-S (1.6), 2 runs (76 atoms): 1,594 to 3,133 s each on 16 vCPUs (AMD EPYC, Intel Xeon).", "random changes to structures, with no calculation, 2 runs: 6 to 8 s each on 4 vCPUs (AMD EPYC).", "relaxations with a learned potential, and not DFT, 5 runs (76 atoms): 1 to 94 s each on one shared H100.", "r²SCAN+rVV10 relaxations of a coverage's candidates in our DFT code, with other functionals' single points, 2 runs (76 atoms): 765 to 3,235 s each on 32 vCPUs (AMD EPYC, Intel Xeon)."]}